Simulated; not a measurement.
{"material": "amorphous Hf₇₉Y₂₁ oxynitride with 44% N", "family": "amorphous high-κ oxides", "design": {"base": "Hf", "second": "Y", "second_percent": 21, "third": null, "third_percent": 0, "fourth": null, "fourth_percent": 0, "nitrogen": 44}, "nominal_atomic_percent": {"Hf": 30.94, "N": 26.77, "O": 34.07, "Y": 8.22}, "method": "The learned potential PET-MAD-S 1.6 cooled 6 melts of about 97 atoms (starting temperature 4300 to 4500 K) at 95 to 890 K/ps, with its pressure corrected to DFT's, to 45% of their starting temperature, and then to 300 K in a few ps. r²SCAN+rVV10 then relaxed each glass's atoms and volume at 0 K. Springs kept the hot anions from pairing. So fast a quench leaves more disorder than a real glass has, and the composition may really crystallise or unmix. VASP then calculated the cells in r²SCAN+rVV10 at one k-point, without spin. A cell counts as relaxed if no force is over 0.15 eV/Å. A learned potential proposes how the ions follow a strain or a field, and directions in which it slides are pinned. That can leave one cell's modulus a fifth too high. The moduli are Voigt's averages, an upper bound. Neighbours are counted within 1.32 times the cation's usual distance to its three nearest anions, and their means are over the cations. The mean bond length averages each kind of bond's median. The formation energy is from the elements' crystals and molecules, whose runs had their own cutoff and k-meshes, with no correction. The electrons' responses are plain r²SCAN's. The spectrum is of independent electrons on a finer mesh, with the empty bands raised by HSE06's shift. Tauc's line is fitted where α is 30,000 to 200,000 per cm, and no gap is given where it ends well below the cells' lowest transitions. The index is at 633 nm, from ε∞ in a finite field, with that spectrum's dispersion.", "check_against_measurements": {"summary": "Against measurements on dense films and bulk glasses of oxides and oxynitrides, this method's mean error, and its root-mean-square error in a change, were: density 1% low and 5% (45 cases); Young's modulus 18% low and 21% (29 cases); index 1% high and 3% (34 cases); dielectric constant κ 3% low and 37% (76 cases); Tauc gap 13% low and 23% (31 cases, and 1 with no value). Over amorphous materials of all sorts, they were 1% high and 2% for 50 bond lengths, and 1% high and 13% for 53 coordination numbers. No formation energy or thermal conductivity was compared.", "properties": {"density": {"bar": "met", "least_change_taken_as_resolved": "12%"}, "Young's modulus": {"bar": "missed, with an error in a change of 21% (23% among films), against a bar of 11% and 64% for predicting no change", "least_change_taken_as_resolved": "26%"}, "refractive index": {"bar": "missed, with an error in a change of 4.1% among films, against a bar of 3.5% and 19% for predicting no change", "least_change_taken_as_resolved": "7%"}, "dielectric constant κ": {"bar": "missed, with an error in a change of 37% (45% among films), against a bar of 15% and 90% for predicting no change", "least_change_taken_as_resolved": "57%"}, "Tauc gap": {"bar": "missed, with an error in a change of 23%, against a bar of 9% and 39% for predicting no change", "least_change_taken_as_resolved": "26%"}, "mean bond length": {"bar": "missed, with an error in a change of 2.7% among films, against a bar of 2% and 22% for predicting no change", "least_change_taken_as_resolved": "4%"}, "mean coordination number": {"bar": "missed, with an error in a change of 13% (15% among films), against a bar of 10% and 69% for predicting no change", "least_change_taken_as_resolved": "17%"}}}, "density_g_per_cm3": {"mean": 8.806, "standard_error": 0.047, "cells": 6}, "youngs_modulus_gpa": {"mean": 149.083, "standard_error": 5.627, "cells": 5}, "refractive_index": {"mean": 2.38, "standard_error": 0.013, "cells": 4}, "static_dielectric_constant": {"mean": 23.494, "standard_error": 1.319, "cells": 4}, "tauc_gap_ev": {"mean": 3.372, "standard_error": 0.083, "cells": 4}, "mean_coordination": {"mean": 5.794, "standard_error": 0.052, "cells": 6}, "mean_bond_length_angstrom": {"mean": 2.168, "standard_error": 0.006, "cells": 6}, "formation_energy_ev_per_atom": {"mean": -2.816, "standard_error": 0.006, "cells": 6}, "reuss_lower_bound_on_youngs_modulus_gpa": 139.197, "neighbours": {"Hf": {"N": {"number": 2.883, "median_distance_angstrom": 2.128}, "O": {"number": 2.8, "median_distance_angstrom": 2.116}}, "N": {"Hf": {"number": 3.327, "median_distance_angstrom": 2.128}, "Y": {"number": 0.654, "median_distance_angstrom": 2.369}}, "O": {"Hf": {"number": 2.545, "median_distance_angstrom": 2.116}, "Y": {"number": 0.99, "median_distance_angstrom": 2.307}}, "Y": {"N": {"number": 2.125, "median_distance_angstrom": 2.369}, "O": {"number": 4.083, "median_distance_angstrom": 2.307}}}, "spectrum": {"note": "Near and below the gap it includes the defect states that so fast a quench leaves.", "photon_energy_ev": [2.4, 2.9, 3.4, 3.9, 4.4, 4.9, 5.4, 5.9, 6.4], "epsilon_2": [0.0, 0.0, 0.06, 0.553, 1.711, 3.298, 4.436, 5.208, 5.608]}, "notes_on_the_results": {"remarks": ["2 of the 6 melts showed Bragg peaks at first, and ended amorphous only when cooled again, faster.", "Cell 3 gave no elastic constants. They came out unstable, which this method's noise can cause.", "HSE06's highest filled and lowest empty levels at Γ, which may be a defect's, lie 3.42, 3.38, 3.46, 3.18 eV apart in the cells. It puts the six levels on each side of the gap 0.79 eV further apart, on average, than r²SCAN does.", "Tauc's line is fitted to the cells' mean r²SCAN spectrum of independent electrons, raised by that much, where α is 30,000 to 200,000 cm⁻¹. α first reaches 10,000 cm⁻¹ at 3.55 eV and 100,000 cm⁻¹ at 4.25 eV.", "The cells' own indices are 2.389, 2.376, 2.347, 2.409, and those cells' mean density is 8.810 g/cm³."]}, "run_times": ["melt and quench on the learned potential PET-MAD-S 1.6 (with VASP's single points, to correct its pressure), 6 runs (97 atoms): 5,313 to 9,872 s each on 4 vCPUs (AMD EPYC).", "r²SCAN+rVV10 relaxation in VASP, 6 runs (97 atoms): 397 to 1,224 s each on 16 vCPUs (AMD EPYC).", "r²SCAN response to a field in VASP, 4 runs (97 atoms): 1,871 to 2,499 s each on 16 vCPUs (AMD EPYC).", "r²SCAN+rVV10 force constants in VASP, 4 runs (97 atoms): 658 to 1,042 s each on 16 vCPUs (AMD EPYC).", "r²SCAN+rVV10 elastic constants in VASP, 5 runs (97 atoms): 1,061 to 3,365 s each on 16 vCPUs (AMD EPYC).", "HSE06 levels in VASP, 4 runs (97 atoms): 184 to 623 s each on 16 vCPUs (AMD EPYC, Intel Xeon).", "r²SCAN optical spectrum in VASP, 4 runs (97 atoms): 558 to 817 s each on 16 vCPUs (AMD EPYC, Intel Xeon).", "r²SCAN+rVV10 elastic constants in VASP, with no result: 1,203 s on 16 vCPUs (AMD EPYC)."]}